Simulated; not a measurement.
{"formula": "C14H14MnN10", "space_group": "P2_1/c", "property": "effective masses", "method": {"name": "r²SCAN+rVV10 without spin–orbit coupling or phonons, as the bare bands' conductivity masses, averaged over each edge's carriers at 300 K", "program": "The DFT code and BoltzTraP2 26.3.1"}, "notes": ["A carrier's mass is the harmonic mean over directions.", "The distance to the next band is the least at one k-point, among the states within 0.1 eV of the edge.", "The moments are held in their order, which a real crystal may have lost at 300 K. Another order, even of nearly the same energy, can halve or double a heavy mass.", "Values are capped at 50 mₑ. A heavier mass is only rough, and the interpolation's noise can make it far too light.", "Coordinates of k are in the reciprocal axes of the conventional cell.", "The remaining notes are on the crystal's structure and ground state.", "r²SCAN makes azides too stable beside N₂. So an azide can seem stable though the real one would release energy by giving off N₂.", "Without a U, the gap in r²SCAN+rVV10 of a compound with moments on an open d shell can be several times too narrow.", "r²SCAN+rVV10 can choose the wrong magnetic order, or give one to a crystal that really has none."], "caution": "Some of these results are doubtful; see the notes after them.", "structure": {"cell": {"a": 12.045, "b": 8.466, "c": 7.835, "beta": 101.79}, "sites": [["Mn", "2a", 0, 0, 0], ["C", "4e", 0.1325, 0.1781, 0.5375], ["C", "4e", 0.2095, 0.0654, 0.6166], ["C", "4e", 0.2443, 0.1198, 0.1709], ["C", "4e", 0.3079, 0.1135, 0.7317], ["C", "4e", 0.3254, 0.2235, 0.2552], ["C", "4e", 0.3732, 0.6733, 0.2802], ["C", "4e", 0.388, 0.5026, 0.328], ["N", "4e", 0.0502, 0.5949, 0.758], ["N", "4e", 0.0806, 0.7126, 0.8313], ["N", "4e", 0.1115, 0.6722, 0.4112], ["N", "4e", 0.1475, 0.167, 0.0656], ["N", "4e", 0.4645, 0.055, 0.9534], ["H", "4e", 0.0555, 0.1421, 0.4486], ["H", "4e", 0.1905, 0.5583, 0.0916], ["H", "4e", 0.2548, -0.0069, 0.1875], ["H", "4e", 0.2943, 0.7158, 0.3134], ["H", "4e", 0.3649, 0.6901, 0.1399], ["H", "4e", 0.4015, 0.1803, 0.3406], ["H", "4e", 0.4442, 0.7423, 0.3498]], "relaxed_in": "r²SCAN+rVV10", "starting_structure": "a measured one from the Crystallography Open Database"}, "values": {"electron_mass_mₑ": 3.1, "electron_masses_by_direction_mₑ": {"along b": 2.2, "at 4° from the normal to the ab plane": 2.6, "at 4° from a": 8.1}, "electron_density_of_states_mass_mₑ": 3.4, "effective_density_of_conduction_states_at_300_K_per_cm3": 1.5e+20, "conduction_bottom_at": "zone-boundary point k = (0.5, 0, 0)", "distance_to_the_next_conduction_band_of_its_spin_eV": 0.18, "hole_mass_mₑ": 21, "hole_masses_by_direction_mₑ": {"along b": 10, "at 21° from the normal to the ab plane": 32, "at 8° from [10−1]": "over 50"}, "hole_density_of_states_mass_mₑ": 16, "effective_density_of_valence_states_at_300_K_per_cm3": 1.6e+21, "valence_top_at": "zone-boundary point k = (0, 0.5, 0.5)", "distance_to_the_next_valence_band_of_its_spin_eV": 0.0}, "ground_state": {"method": "r²SCAN+rVV10", "program": "dft", "energy_above_hull_meV_per_atom": 280, "magnetic_order": "antiferromagnetic"}, "notes_on_the_results": {"notes": ["The valence band comes within 0.02 eV of its top at the zone-boundary point k = (0.5, 0, 0) too.", "Holes, whose edge lies at the zone-boundary point k = (0, 0.5, 0.5): 10.1 mₑ along b, 32.4 at 21° from the normal to the ab plane and 73 at 8° from [10−1], with a harmonic mean of 21.0. Their band comes within 0.02 eV of that edge at the zone-boundary point k = (0.5, 0, 0), where the gap counts as direct. Their density-of-states mass, with all bands and valleys, is 15.8 mₑ. At the edge's own wavevector, the next band of its spin lies 0.23 eV lower. Among the states within 0.1 eV of the edge, that vertical distance falls to zero.", "The gap of these bands, 0.76 eV, is well under HSE06's, 1.92, so their edges may be other states than the real ones, or have other shapes.", "The remaining notes are on the crystal's structure and ground state.", "Its volume ends 8% smaller than in the measured structure from which it began."], "on_the_method": {"known_error": "We have no test on magnets or on bands as narrow as its electrons' and holes', whose masses depend strongly on the functional, and whose real carriers often hop as small polarons."}}, "run_times": {"this_property": ["r²SCAN+rVV10 single point with band energies, 5 runs (78 atoms, 60 k-points, spin-polarised): from 69 s (bands at 37 k-points) to 3.9 min (bands at 272 k-points) on 16 vCPUs (AMD EPYC), summing to 16 min.", "BoltzTraP2, band interpolation and Boltzmann transport (78 atoms, 8 bands, 557 irreducible k-points): 5 s on 4 vCPUs (AMD EPYC).", "Together these used 4.2 vCPU-hours."]}}